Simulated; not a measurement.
{"formula": "BaMgSn3", "space_group": "I4mm", "property": "relaxed structure and formation energy", "method": {"name": "r²SCAN", "program": "dft", "known_error": "On alloys and other crystals with few anions or none in our tests, it missed measured formation enthalpies by 0.05 eV per atom and volumes by 1.5% on average. Its competing phases and elements may have used any of our builds. Put on one zero, their energies agreed within 0.13 meV per atom in nine of ten, but about one magnetic run in fifty ended in another state."}, "notes": ["A learned potential took the relaxation's first steps, and DFT finished it. No distortion of lower symmetry was looked for, except any that an order of spins or orbitals brings, so the crystal may be unstable against one.", "The values with spin–orbit coupling rest on a further run, with no atom moved. All the others leave it out.", "The hull is built from a list of measured and predicted phases of these elements, in the same method. Most of those were relaxed by a learned potential and then loosely by DFT, which in a few left the potential's cell as it was.", "The states at the Fermi level are averaged over about 0.1 eV.", "A label such as Sn1 counts that element's sites, in the structure's order.", "The formation energy is relative to bcc Ba, hcp Mg and grey Sn.", "r²SCAN puts grey tin, the reference for Sn, about 0.1 eV per atom too far below white tin, the metal (against the real difference in Mehl et al., arXiv:2010.07168). So a metal's formation energy can be about 0.1 eV too high for each Sn atom, as our fit to measured intermetallics also finds, with a wide scatter. That changes its energy above the hull only where elemental Sn is a competing phase."], "values": {"formation_energy_eV_per_atom": -0.426, "energy_above_hull_meV_per_atom": 73, "cohesive_energy_eV_per_atom": 3.13, "band_gap_eV": 0.0, "states_at_fermi_level_per_eV_per_atom": 0.38, "unenhanced_sommerfeld_coefficient_mJ_per_K2_per_mol_of_atoms": 0.9, "density_g_per_cm3": 5.53, "volume_Å3_per_atom": 31.1, "magnetic_order": "none", "formation_energy_with_spin_orbit_eV_per_atom": -0.427, "band_gap_with_spin_orbit_eV": 0.0, "states_at_fermi_level_with_spin_orbit_per_eV_per_atom": 0.37, "dimensions_of_bonding": 3, "is_polar": true, "nearest_neighbours_Å": {"Mg–Sn": 2.84, "Ba–Sn": 3.82}, "neighbours": {"Ba": "12 Sn (4 at 3.82, 4 at 3.87 and 4 at 3.95 Å) and 5 Mg (4 at 4.03 and 1 at 4.06 Å) [1 more Sn at 4.30 Å]", "Mg": "5 Sn (1 at 2.84 and 4 at 2.94 Å) and 5 Ba (4 at 4.03 and 1 at 4.06 Å)", "Sn1": "1 Mg at 2.84 Å, 4 Sn at 3.01 Å and 4 Ba at 3.95 Å [1 more Ba at 4.30 Å]", "Sn2": "2 Mg at 2.94 Å, 2 Sn at 3.01 Å and 4 Ba (2 at 3.82 and 2 at 3.87 Å) [4 more Sn at 3.73 Å]"}, "lowest_mixture_of_other_formulas": [{"formula": "BaSn2", "space_group": "P-3m1", "share_of_atoms": 0.45, "formation_energy_eV_per_atom": -0.696, "structure_is_from": "the Materials Project"}, {"formula": "BaMg4Sn3", "space_group": "P4/mmm", "share_of_atoms": 0.4, "formation_energy_eV_per_atom": -0.464, "structure_is_by_analogy": true}, {"formula": "Sn", "share_of_atoms": 0.15}], "energy_above_that_mixture_meV_per_atom": 73}, "structure": {"cell": {"a": 5.269, "c": 11.202}, "sites": [["Ba", "2a", 0, 0, 0], ["Mg", "2a", 0, 0, 0.3626], ["Sn", "2a", 0, 0, 0.6163], ["Sn", "4b", 0, 0.5, 0.2465]], "relaxed_in": "r²SCAN", "before_relaxation": {"source": "a calculated one from the Alexandria database", "space_group": "I4mm", "cell": {"a": 5.292, "c": 11.283}, "sites": [["Ba", "2a", 0, 0, 0], ["Mg", "2a", 0, 0, 0.3637], ["Sn", "2a", 0, 0, 0.6165], ["Sn", "4b", 0, 0.5, 0.2471]]}}, "notes_on_the_results": {"notes": ["Another structure of this formula, one from Alexandria in space group C2, lies 12 meV per atom below the crystal. That structure has a formation energy of −0.437 eV per atom and 31.5 Å³ per atom, and is listed with 5 atoms in its primitive cell. On its own mesh of k-points, that structure's gap is zero in r²SCAN.", "No moments survive from a start with parallel spins."]}, "run_times": {"relaxation_and_ground_state": ["The learned potential PET-MAD, first guess at the structure, which DFT may not use (5 atoms): 10 s on 4 vCPUs (AMD EPYC).", "r²SCAN single point, 4 runs (5 atoms): from 8 s (200 k-points, light settings) to 11 s (600 k-points) on 4 vCPUs (Intel Xeon), summing to 39 s.", "r²SCAN relaxation (5 atoms, 245 k-points, 6 steps): 19 s on 4 vCPUs (Intel Xeon).", "r²SCAN single point with band energies (5 atoms, 288 k-points, bands at 153 k-points): 32 s on 4 vCPUs (Intel Xeon).", "r²SCAN single point with density of states (5 atoms, 147 k-points, 1,176-point k-mesh for the density of states): 37 s on 4 vCPUs (Intel Xeon).", "r²SCAN+SOC single point with density of states (5 atoms, 147 k-points, 1,176-point k-mesh for the density of states): 25 s on 16 vCPUs (Intel Xeon).", "Together these used 16 vCPU-minutes."]}}